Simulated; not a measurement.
{"series": "Ga on the Al site of amorphous Al₂O₃ in a stack of amorphous Al₂O₃ on amorphous InGa₃Zn₂O₈, by its depth at interface 2, amorphous InGa₃Zn₂O₈ over amorphous Al₂O₃", "what_changes": "its depth, and with it the local bonds and strain, and the potential of any built-in field, which in a glass is an accident of this small cell", "about": "These values are gathered from the members' own records, and the series may have further members that aren't given here. A pair of members is compared in the methods that have both. The methods disagree on it if two put it in opposite orders, each by more than any stated margin, and it's otherwise too close to tell if one is within that margin. Signs are counted likewise. A percentage is null where the mean size is within the margin. Agreement between methods doesn't show that they're right.", "quantities": [{"quantity": "the formation energy of charge 0, in eV, with atoms exchanged with their elements", "methods_and_checks": ["Plane-wave PAW DFT, with waves that fade out about a cutoff of 510 eV and end at 561, the one k-point (¼, ¼, ¼) and 0.01 eV of Gaussian smearing. The meta-GGA r²SCAN and the screened hybrid HSE06 each relaxed all the atoms, at a fixed lattice. Each cell is a periodic stack of 200 to 350 atoms or so, and a charge's images are corrected for in a model of layered dielectrics. Each charge has the lowest form that a search found near that site with the charge kept at the defect. Where a level lies outside the stack's gap, one of its charges is only metastable, and may lie several eV over a form that gives its carrier to the bands. A layer's band edges are calculated apart, in the same functional on a k-mesh, and lined up by the potential at its inner atoms. They are the bulk material's, and lack a thin layer's confinement, though a monolayer's are those of the lone sheet. A crystal's have r²SCAN's shift from spin–orbit coupling, which nothing else has, and a glass's lie in the tails of its bands. Against 10 measured levels of dangling bonds at Si and SiC under SiO₂, HSE06 was 0.58 eV off on average (28% of the gap). That failed our check, as it did no better between like cases than predicting no change. On Si its +1/0 levels were on average 0.31 eV too low (28%), and its 0/−1 levels 0.13 eV too high (12%). On SiC those of a C adatom over a second-layer C, which may not be the measured centre, were 2.01 eV too high (62%). Against 46 measured levels of main-group defects in bulk crystals, placed in the middle of such stacks' channels, HSE06 gave a value for 43, and was 0.13 eV off on average (7% of the gap). That missed our marks, but beat predicting no change between like cases. Against 24 measured levels of transition metals placed likewise, HSE06 was 0.18 eV off on average (13% of the gap). That passed our check. Against 9 measured levels in insulators, which are less surely assigned, HSE06 gave a value for 7, and was 0.54 eV off on average (8% of the insulator's calculated gap), mostly too low. That missed our marks, but beat predicting no change between like cases. Against 36 measured valence offsets at insulators, HSE06 was 0.73 eV off on average (36% of their size), mostly too low. That missed our marks, but beat predicting no change between like cases. HSE06's isotropic hyperfine couplings were a median of 22% from 9 measured ones. That missed our marks, but beat predicting no change between like cases."], "members": [{"member": "4.8 Å into the amorphous Al₂O₃ from interface 2, amorphous InGa₃Zn₂O₈ over amorphous Al₂O₃ (at Al161, which was bonded to five O)", "HSE06": 2.81, "HISS": 2.96, "r²SCAN": 2.89}, {"member": "2.0 Å into the amorphous Al₂O₃ from interface 2, amorphous InGa₃Zn₂O₈ over amorphous Al₂O₃ (at Al160, which was bonded to four O)", "HSE06": 2.91, "HISS": 3.05, "r²SCAN": 2.98}, {"member": "1.2 Å into the amorphous Al₂O₃ from interface 2, amorphous InGa₃Zn₂O₈ over amorphous Al₂O₃ (at Al170, which was bonded to four O)", "note": "In HSE06 these atoms have left their sites in the clean stack, by up to 1.6 Å: in charge 0, Zn48. The energies and levels of such a charge include that rearrangement. In HSE06's charge 0 the stack has rebonded well beyond the defect, and an atom over 5 Å away has moved by over 1 Å. Its energy and levels include that rearrangement.", "HSE06": 2.84, "HISS": 2.91, "r²SCAN": 2.99}, {"member": "0.3 Å into the amorphous Al₂O₃ from interface 2, amorphous InGa₃Zn₂O₈ over amorphous Al₂O₃ (at Al181, which was bonded to four O)", "note": "In HSE06's charge +2 the stack's own anions have bonded to each other (O208–O236), which takes two holes. A level that makes such a bond may be the stack's own, and the search reaches it beside only some defects.", "HSE06": 2.86, "HISS": 3.01, "r²SCAN": 2.94}], "agreement": {"margin": 0.05, "all methods": {"on_each_member's_sign": {"agree": 4, "disagree": 0}, "on_each_pair's_order": {"agree": 1, "disagree": 0, "too_close_to_tell": 5}}, "HISS against HSE06": {"on_each_member's_sign": {"agree": 4, "disagree": 0}, "on_each_pair's_order": {"agree": 2, "disagree": 0, "too_close_to_tell": 4}, "mean_difference": 0.127, "mean_absolute_difference_as_percent_of_the_mean_size": 4.5, "mean_absolute_difference_in_changes_between_members_as_percent_of_their_mean_size": 78.1}, "r²SCAN against HSE06": {"on_each_member's_sign": {"agree": 4, "disagree": 0}, "on_each_pair's_order": {"agree": 1, "disagree": 0, "too_close_to_tell": 5}, "mean_difference": 0.095, "mean_absolute_difference_as_percent_of_the_mean_size": 3.3, "mean_absolute_difference_in_changes_between_members_as_percent_of_their_mean_size": 75.0}}}]}